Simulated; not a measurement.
{"title": "Co-reactant's ligand exchange, on β-Si₃N₄(0001) with 6.0 NH₂ and 6.0 NH per nm²: first Ta(NMe₂)₅ binds at N–H and loses NMe₂ as HNMe₂; then NH₃ replaces the grafted group's NMe₂ with NH₂, releasing HNMe₂; and in this step NH₃ replaces the grafted group's NMe₂ with NH₂, releasing HNMe₂", "sort": "co-reactant's ligand exchange", "process": "Steps of this sort occur in a co-reactant's half-cycle of atomic layer deposition. These molecules and this surface are one of many combinations that were calculated for comparison, and need not be a working process.", "equation": "N–Ta(NH₂)(NMe₂)₃* + NH₃ → N–Ta(NH₂)₂(NMe₂)₂* + HNMe₂", "notation": "A star marks what is bound to the surface. The atoms before a grafted atom count the surface's hydrogens that its ligands have taken, and it may be bonded to more. NMe₂ is dimethylamido.", "surface": "β-Si₃N₄(0001) with 6.0 NH₂ and 6.0 NH per nm², carrying the product of N–H* + Ta(NMe₂)₅ → N–Ta(NMe₂)₄* + HNMe₂, and then of N–Ta(NMe₂)₄* + NH₃ → N–Ta(NH₂)(NMe₂)₃* + HNMe₂. Its Ta atom is bonded to one NH of the face's own", "molecules": ["Ta(NMe₂)₅, pentakis(dimethylamido)tantalum (PDMAT)", "NH₃, ammonia", "HNMe₂, dimethylamine"], "series": [{"series": "on β-Si₃N₄(0001) with 6.0 NH₂ and 6.0 NH per nm²: NH₃ replaces one NMe₂ of grafted Ta(NMe₂)₅ after another", "what_changes": "the number of ligands already replaced", "here": 1}], "method": {"slab": "The slab was cut from the bulk crystal, with five atomic planes. Its lowest layers are held at the bulk's places, and their cut bonds are capped with H. Its top was annealed with the learned potential PET-MAD-S 1.6, and r²SCAN+rVV10 then chose among several forms. The cell has r²SCAN+rVV10's own lattice constants. The crystal's own narrow channels run straight through the slab, to its held back. For this record DFT relaxed all but the 60 held atoms of the slab's 189 (TaSi₄₅C₆H₆₄N₇₃), in a periodic cell of 13.16 by 13.16 Å at 120° (1.50 nm²) that is 27.5 Å high. Any DFT that went into making the slab beforehand, as for its lattice constants, was done in our DFT code, another plane-wave PAW code.", "dft": "Plane-wave PAW DFT in VASP 6.6.1, with a cutoff of 500 eV, the Γ point alone, Gaussian smearing of 0.01 eV and a dipole correction. Each gas is one molecule in a box, at the same cutoff. The PAW datasets are VASP's C_GW_new, H_GW, N_GW_new, Si and Ta_sv_GW, whose projectors are applied in real space on slabs. Structures were converged on r²SCAN+rVV10's own forces, to 0.03 eV/Å unless a doubt says otherwise, by our optimiser, in which a learned potential only chooses the next point. Each energy is then a single point from a fresh start, with its total moment held at a whole number. Where a closed shell on a slab had orbitals that polarise easily, or a narrow gap, a start with opposed moments was tried too, and a triplet if that won, if the gap was narrow or, in r²SCAN+rVV10, if one atom had filled and empty levels close together. A molecule with a small gap was tried at other total moments. Other methods began from r²SCAN+rVV10's moments, and on a slab kept an open shell's total. The lowest state is given, and that search can miss a lower one. The values in HSE06-D3(BJ), rev-vdW-DF2 and RPBE are such single points on r²SCAN+rVV10's structures, and not those methods' own minima or saddles. RPBE has no dispersion term, so can put a state that dispersion binds, as it does a large adsorbed molecule, far too high. Short launches in RPBE start each run, seed its spins, and print the charges of r²SCAN+rVV10's orbitals, which they then hold still. Their energies and forces, of which VASP can warn, aren't used.", "search": "Paths were searched with the potential PET-MAD (PET-MAD-S 1.6, learned from r²SCAN without spin), with D3(BJ) added. From 12 choices of reacting atoms it relaxed 224 poses with the bonds half made, tried to climb from 34 of them to saddles, and drove the bonds from 20 other starts, and found 32 paths, repeats included. The choices were of these sorts: at the grafted Ta, with the molecule's hydrogen going straight to the NMe₂; at the grafted Ta, with the molecule's proton passed on by an NH₂ bonded to one Si; at the grafted Ta, with the molecule's proton passed on by an NH bonded to one Si and one Ta; at the grafted Ta, with the molecule's proton passed on by an NH bonded to two Si. A second learned potential made 159 further searches for saddles and relaxed 200 poses of the adsorbed gas. 5 of the lowest paths were then tried in DFT. The record gives one that runs downhill from the gas if there is one, and otherwise the lowest, preferring those without side reactions. Each saddle has a negative curvature in DFT, and was followed down on both sides. A lower path, or another reaction altogether, may exist. Any barrier between the gas and the path's start wasn't searched for in DFT.", "clusters": "A value “on a cluster” is the slab's in HSE06-D3(BJ), plus the named method's less HSE06-D3(BJ)'s on C2H17N6Ta, which is cut from each structure around the reacting atoms, with H on its 5 cut bonds. A gas is its own cluster. Those runs are PySCF's, all-electron and scalar-relativistic (X2C), with density fitting and no counterpoise correction. The functionals are in x2c-TZVPPall with added diffuse functions, and the VV10 and rVV10 terms are evaluated on densities that were converged without them. Whatever the cluster leaves out, such as most of a molecule's binding by dispersion, stays the hybrid's. As a test of the cut, the change from r²SCAN+rVV10 to HSE06-D3(BJ) in the barrier differs by 0.03 eV between cluster and slab, or 3% of that value. In six other cases, ωB97M-V's values on a cluster lay a mean 0.07 eV (6%) from its values on the whole slab in our DFT code, mostly binding more, and 0.19 eV (25%) for one adsorption.", "zero_point_terms": "They are harmonic, from the vibrations of 12 atoms at and around the reacting bonds, with all the others held. Each is for r²SCAN+rVV10's own states, and needn't suit a method whose value is between others. None is given for a value whose free molecule isn't wholly among those atoms. DFT's are from central differences of 0.03 Å, which soften the turning of an X–H, so that a free H₂'s or HF's reads up to about 200i cm⁻¹. "}, "known_errors": ["This sort of step missed our check against measurements. Against 4 measured apparent activation energies, of silanes with silica's OH and of water with Al–CH₃, with zero-point terms added, r²SCAN+rVV10 was off by 0.27 eV on average (31% of their mean size), and too low in 2. On the same structures the error was 0.26 eV (30%) in HSE06-D3(BJ), 0.28 eV (33%) in rev-vdW-DF2, 0.48 eV (56%) in RPBE. Of 5 differences over 0.3 eV between those cases, r²SCAN+rVV10 had the right sign in 3, and was off by 0.45 eV (55%) on average. One reference was measured in supercritical CO₂, and one is our slope through two measured rates. No barrier of a metal precursor, or on a nitride, was checked. As a rough test of energies, one molecule's ligand exchanges in r²SCAN+rVV10 released this share of a whole cycle's measured heat, which includes the film's condensation: 72% for Al₂O₃. These checks, and any counts of repeated searches, are from calculations in our DFT code, another code. On our DFT code's structures for 81 cases, VASP's barriers and energies differed from that code's by a mean 0.016 eV in r²SCAN+rVV10 (1.4% of their mean size), by 0.009 eV or less in HSE06-D3(BJ) and RPBE (under 1%), and by 0.031 eV in rev-vdW-DF2 (3%). In the 38 quickest of 64 cases that were repeated whole, r²SCAN+rVV10's values differed by a median 0.013 eV (1%). But three of those searches ended with another path or site, and had values up to fourfold, or 1.5 eV, apart.", "In 97 random steps of this kind, searched with one potential, a second search with twice the tries found a path more than 0.1 eV lower, or one with no barrier, in 16, where barriers averaged 0.9 eV. Three slower ones hadn't ended, and neither search can find a mechanism that wasn't among its routes.", "In our DFT code, a finer k-mesh moved barriers and reaction energies by under 0.01 eV on average (under 1%), and by 0.17 eV at most.", "Energies are electronic ones, extrapolated to no smearing, with no zero-point, thermal or entropy terms and no spin–orbit coupling. They hold for this slab and coverage, and the slab's size wasn't varied for this case."], "reacting_bonds": {"site_and_mechanism": "at the grafted Ta, with the molecule's hydrogen going straight to the NMe₂", "bonds_to_form": ["H191–N179", "Ta159–N190"], "bonds_to_break": ["N190–H191"], "bonds_free_to_break_or_stay": ["Ta159–N179"]}, "outcome": "One saddle was found on the path.", "values": [{"quantity": "barrier", "definition": "The energy of the saddle less that of the adsorbed complex. The path itself starts 0.22 eV above the latter, and no barrier between those two was calculated.", "eV": {"r²SCAN+rVV10": 0.83, "HSE06-D3(BJ)": 0.85, "rev-vdW-DF2": 0.8, "RPBE": 1.0, "ωB97M-V on a cluster": 0.92}, "agreement": "The slab's 3 methods with dispersion span 0.05 eV, or 6% of r²SCAN+rVV10's value.", "zero_point_term_to_add_eV": {"r²SCAN+rVV10": -0.16}}, {"quantity": "saddle's energy from the gas", "definition": "The energy of the saddle less that of the reactants apart. It's negative where the saddle lies below the gas's level.", "eV": {"r²SCAN+rVV10": 0.34, "HSE06-D3(BJ)": 0.45, "rev-vdW-DF2": 0.41, "RPBE": 1.18, "ωB97M-V on a cluster": 0.47}, "agreement": "The slab's 3 methods with dispersion agree on the sign, and span 0.11 eV, or 32% of r²SCAN+rVV10's value. RPBE, without dispersion, has the same sign as r²SCAN+rVV10.", "zero_point_term_to_add_eV": {"r²SCAN+rVV10": -0.03}}, {"quantity": "reverse barrier", "definition": "The energy of the saddle less that of the path's end.", "eV": {"r²SCAN+rVV10": 0.38, "HSE06-D3(BJ)": 0.4, "rev-vdW-DF2": 0.34, "RPBE": 0.32, "ωB97M-V on a cluster": 0.52}, "agreement": "The slab's 3 methods with dispersion span 0.06 eV, or 16% of r²SCAN+rVV10's value.", "zero_point_term_to_add_eV": {"r²SCAN+rVV10": -0.12}}, {"quantity": "largest rise", "definition": "Each method's own largest rise from one state to a later one, between the reactants and the products, among the states that it calculated. In r²SCAN+rVV10 it's from the adsorbed complex to the saddle.", "eV": {"r²SCAN+rVV10": 0.83, "HSE06-D3(BJ)": 0.85, "rev-vdW-DF2": 0.8, "RPBE": 1.18, "ωB97M-V on a cluster": 0.92}, "agreement": "The slab's 3 methods with dispersion span 0.05 eV, or 6% of r²SCAN+rVV10's value.", "zero_point_term_to_add_eV": {"r²SCAN+rVV10": -0.16}}, {"quantity": "adsorption energy", "definition": "The energy of the adsorbed complex less that of the reactants apart. It's negative where the gas binds, before it reacts. Only places near the reacting sites were searched.", "eV": {"r²SCAN+rVV10": -0.49, "HSE06-D3(BJ)": -0.4, "rev-vdW-DF2": -0.38, "RPBE": 0.18, "ωB97M-V on a cluster": -0.45}, "agreement": "The slab's 3 methods with dispersion agree on the sign, and span 0.11 eV, or 22% of r²SCAN+rVV10's value. RPBE, without dispersion, has the opposite sign to r²SCAN+rVV10.", "zero_point_term_to_add_eV": {"r²SCAN+rVV10": 0.13}}, {"quantity": "reaction energy", "definition": "The energy of the products apart less that of the reactants apart. It's negative where the step releases energy. The surface after was relaxed from this path's end, and may not be in its lowest form.", "eV": {"r²SCAN+rVV10": 0.06, "HSE06-D3(BJ)": 0.01, "rev-vdW-DF2": 0.04, "RPBE": -0.4, "ωB97M-V on a cluster": -0.01}, "agreement": "The slab's 3 methods with dispersion agree on the sign, and span 0.05 eV. RPBE, without dispersion, has the opposite sign to r²SCAN+rVV10."}, {"quantity": "reaction energy to the lowest product found", "definition": "The same equation's energy, to the lowest product of a separate search over sites and conformers, which a learned potential proposed and DFT relaxed. No path to that product was calculated. This case's series take this value. Its route or site, before it relaxed: at the grafted Ta, with the molecule's proton passed on by an NH bonded to two Si. In it N97 is bonded to H191, Si70 and Si86; Ta159 is bonded to N134, N179, N187, N161 and N190; N190 is bonded to H193, H192 and Ta159; H191 is bonded to N97.", "eV": {"r²SCAN+rVV10": -0.06, "HSE06-D3(BJ)": -0.1, "rev-vdW-DF2": -0.07, "RPBE": -0.53}, "agreement": "The slab's 3 methods with dispersion agree on the sign, and span 0.04 eV. RPBE, without dispersion, has the same sign as r²SCAN+rVV10."}, {"quantity": "reaction energy before anything leaves", "definition": "The energy of the path's end less that of the reactants apart.", "eV": {"r²SCAN+rVV10": -0.04, "HSE06-D3(BJ)": 0.06, "rev-vdW-DF2": 0.07, "RPBE": 0.86, "ωB97M-V on a cluster": -0.05}, "agreement": "The slab's 3 methods with dispersion disagree on the sign, and span 0.11 eV. RPBE, without dispersion, has the opposite sign to r²SCAN+rVV10.", "zero_point_term_to_add_eV": {"r²SCAN+rVV10": 0.09}}, {"quantity": "desorption energy of what leaves", "definition": "The energy of the products apart less that of the path's end. It includes the surface's relaxation afterwards, and no barrier to it was searched for.", "eV": {"r²SCAN+rVV10": 0.09, "HSE06-D3(BJ)": -0.05, "rev-vdW-DF2": -0.03, "RPBE": -1.26, "ωB97M-V on a cluster": 0.04}, "agreement": "The slab's 3 methods with dispersion disagree on the sign, and span 0.14 eV. RPBE, without dispersion, has the opposite sign to r²SCAN+rVV10."}], "rate_constants": {"about": "log₁₀ of rates in s⁻¹ over one saddle at one site, by harmonic transition-state theory. Each takes its method's energies, and r²SCAN+rVV10's quantum vibrations of the atoms that the zero-point terms cover, with those under 50 cm⁻¹ raised to that. The spread is that of the methods with dispersion. It isn't the whole error, since tunnelling, other paths, anharmonic motion and the other atoms' entropy are left out. None is given where a barrier is too low for the theory, or from a molecule that the method binds by under 3kT. They haven't been checked against measurements, and aren't rates of growth or etching.", "tables": [{"of": "From the gas over the saddle. It's for a free site and an ideal gas at 1 Torr, and holds while adsorbed molecules mostly desorb again. None is given where they would mostly fill the site.", "rates": [{"celsius": 100, "log10_per_second": {"r²SCAN+rVV10": -2.3, "HSE06-D3(BJ)": -3.8, "rev-vdW-DF2": -3.2, "RPBE": -13.6, "ωB97M-V on a cluster": -4.0}, "spread_in_decades": 1.7}, {"celsius": 200, "log10_per_second": {"r²SCAN+rVV10": -1.5, "HSE06-D3(BJ)": -2.6, "rev-vdW-DF2": -2.2, "RPBE": -10.4, "ωB97M-V on a cluster": -2.8}, "spread_in_decades": 1.3}, {"celsius": 300, "log10_per_second": {"r²SCAN+rVV10": -0.9, "HSE06-D3(BJ)": -1.8, "rev-vdW-DF2": -1.5, "RPBE": -8.2, "ωB97M-V on a cluster": -2.0}, "spread_in_decades": 1.1}, {"celsius": 400, "log10_per_second": {"r²SCAN+rVV10": -0.4, "HSE06-D3(BJ)": -1.3, "rev-vdW-DF2": -0.9, "RPBE": -6.7, "ωB97M-V on a cluster": -1.4}, "spread_in_decades": 1.0}]}, {"of": "From the adsorbed complex over the saddle. The molecule can desorb instead, so this doesn't rank gases by how readily they react.", "rates": [{"celsius": 100, "log10_per_second": {"r²SCAN+rVV10": 3.5, "HSE06-D3(BJ)": 3.3, "rev-vdW-DF2": 4.0, "RPBE": null, "ωB97M-V on a cluster": 2.3}, "spread_in_decades": 1.7}, {"celsius": 200, "log10_per_second": {"r²SCAN+rVV10": 5.5, "HSE06-D3(BJ)": 5.3, "rev-vdW-DF2": 5.9, "RPBE": null, "ωB97M-V on a cluster": 4.5}, "spread_in_decades": 1.4}, {"celsius": 300, "log10_per_second": {"r²SCAN+rVV10": 6.8, "HSE06-D3(BJ)": 6.6, "rev-vdW-DF2": 7.1, "RPBE": null, "ωB97M-V on a cluster": 6.0}, "spread_in_decades": 1.1}, {"celsius": 400, "log10_per_second": {"r²SCAN+rVV10": 7.7, "HSE06-D3(BJ)": 7.6, "rev-vdW-DF2": 8.0, "RPBE": null, "ωB97M-V on a cluster": 7.1}, "spread_in_decades": 0.9}]}, {"of": "Backwards from the path's end over the saddle. The molecule can desorb instead, so this doesn't rank gases by how readily they react.", "rates": [{"celsius": 100, "log10_per_second": {"r²SCAN+rVV10": 9.0, "HSE06-D3(BJ)": null, "rev-vdW-DF2": null, "RPBE": null, "ωB97M-V on a cluster": null}}]}]}, "notes": ["HSE06-D3(BJ)'s exact exchange is on VASP's coarser grid (PRECFOCK = Fast). "], "states": {"about": "All of these are r²SCAN+rVV10's, unless a key names another method. An atom's number is its place in the cell, and a bonded neighbour is any atom within about 1.3 times the sum of the covalent radii, which at a saddle can be a mere contact. Energies count from the surface before the step, with any arriving gas far away. An imaginary wavenumber is from DFT's curvature along a direction that the optimiser's model gave, so its size is roughly a lower limit. Stiff vibrations are the harmonic ones above 1300 cm⁻¹, of the atoms around the reacting bonds alone. A slab's gap and edges are those of the whole thin slab at its k-points, surface states and underside included, so they aren't the material's own. Where a molecule has no bound empty level, its LUMO is a state of its box. The dipole is the whole cell's, and is positive where its positive end is on top. Bader's charges are from VASP's smooth valence density, in basins that critic2 found, and in tests lay up to 0.23 e from those of our DFT code (about 6% of Si's, and 10% of H's). ", "in_order": [{"state": "the surface before the step", "is": "a minimum", "lengths_Å": {"Ta159–N179": 2.03}, "bonded_neighbours_Å": {"Ta159": "N134 2.00, N161 2.02, N187 2.02, N179 2.03, N170 2.06", "N179": "C180 1.45, C178 1.45, Ta159 2.03"}, "bader_charges_e": {"Ta159": 2.6, "N179": -1.23}, "gap_eV": {"r²SCAN+rVV10": 3.33, "HSE06-D3(BJ)": 4.11}, "band_edges_from_the_vacuum_eV": {"r²SCAN+rVV10": {"highest_filled": -4.34, "lowest_empty": -1.0}, "HSE06-D3(BJ)": {"highest_filled": -4.93, "lowest_empty": -0.82}}, "dipole_e_Å": 0.68}, {"state": "the arriving gas", "is": "a molecule of NH₃", "lengths_Å": {"N190–H191": 1.01}, "stiff_vibrations_per_cm": [1663, 1665, 3449, 3570, 3574], "bonded_neighbours_Å": {"N190": "H192 1.01, H191 1.01, H193 1.01", "H191": "N190 1.01"}, "bader_charges_e": {"N190": -1.23, "H191": 0.41}, "homo_lumo_gap_eV": {"r²SCAN+rVV10": 6.21, "HSE06-D3(BJ)": 6.75}}, {"state": "the adsorbed complex", "is": "a minimum off the path, the lowest that was found with the gas whole, which may lie at another site", "energy_eV": -0.49, "lengths_Å": {"N190–H191": 1.03, "N190–Ta159": 2.38, "H191–N150": 2.1}, "stiff_vibrations_per_cm": [1653, 1675, 3307, 3386, 3526], "bonded_neighbours_Å": {"N150": "H156 1.01, H153 1.01, Si91 1.73", "Ta159": "N179 2.04, N161 2.04, N187 2.05, N170 2.06, N134 2.10, N190 2.38", "N190": "H192 1.02, H193 1.02, H191 1.03, Ta159 2.38", "H191": "N190 1.03"}, "bader_charges_e": {"N150": -1.67, "Ta159": 2.69, "N190": -1.34, "H191": 0.49, "sum over the atoms from the gas": 0.04}, "gap_eV": {"r²SCAN+rVV10": 3.17, "HSE06-D3(BJ)": 3.85}, "dipole_e_Å": 0.44}, {"state": "the path's start", "is": "a minimum", "energy_eV": -0.26, "lengths_Å": {"H191–N179": 2.81, "Ta159–N190": 2.45, "N190–H191": 1.01, "Ta159–N179": 2.07}}, {"state": "the saddle", "is": "a saddle", "energy_eV": 0.34, "lengths_Å": {"H191–N179": 1.33, "Ta159–N190": 2.3, "N190–H191": 1.26, "Ta159–N179": 2.29}, "angles_deg": {"N190–H191–N179": 146, "Ta159–N179–H191": 74, "H191–N190–Ta159": 74, "N179–Ta159–N190": 65}, "imaginary_wavenumber_per_cm": 1111, "stiff_vibrations_per_cm": [1490, 1663, 1684, 3484, 3578], "bonded_neighbours_Å": {"Ta159": "N187 1.99, N134 2.03, N161 2.05, N170 2.05, N179 2.29, N190 2.30", "N179": "H191 1.33, C178 1.45, C180 1.45, Ta159 2.29", "N190": "H193 1.01, H192 1.01, H191 1.26, Ta159 2.30", "H191": "N190 1.26, N179 1.33"}, "bader_charges_e": {"Ta159": 2.67, "N179": -1.27, "N190": -1.35, "H191": 0.5}, "gap_eV": {"r²SCAN+rVV10": 3.37, "HSE06-D3(BJ)": 4.2}, "dipole_e_Å": 0.59}, {"state": "the path's end", "is": "a minimum", "energy_eV": -0.04, "lengths_Å": {"H191–N179": 1.02, "Ta159–N190": 2.1, "N190–H191": 2.07, "Ta159–N179": 2.46}, "stiff_vibrations_per_cm": [1506, 1549, 3327, 3505, 3600], "bonded_neighbours_Å": {"Ta159": "N187 2.01, N170 2.03, N161 2.06, N134 2.08, N190 2.10, N179 2.46", "N179": "H191 1.02, C178 1.46, C180 1.46, Ta159 2.46", "N190": "H193 1.01, H192 1.01, Ta159 2.10", "H191": "N179 1.02"}, "bader_charges_e": {"Ta159": 2.69, "N179": -1.24, "N190": -1.39, "H191": 0.47}, "gap_eV": {"r²SCAN+rVV10": 3.25, "HSE06-D3(BJ)": 4.16}, "dipole_e_Å": 0.57}, {"state": "the surface after the step", "is": "a minimum", "lengths_Å": {"Ta159–N190": 2.02}, "stiff_vibrations_per_cm": [1542, 3486, 3584], "bonded_neighbours_Å": {"Ta159": "N134 1.97, N187 2.00, N161 2.02, N190 2.02, N170 2.07", "N190": "H193 1.01, H192 1.01, Ta159 2.02"}, "bader_charges_e": {"Ta159": 2.62, "N190": -1.38}, "gap_eV": {"r²SCAN+rVV10": 3.45, "HSE06-D3(BJ)": 4.16}, "band_edges_from_the_vacuum_eV": {"r²SCAN+rVV10": {"highest_filled": -4.47, "lowest_empty": -1.02}, "HSE06-D3(BJ)": {"highest_filled": -5.07, "lowest_empty": -0.91}}, "dipole_e_Å": 0.56}, {"state": "the leaving gas", "is": "a molecule of C₂H₇N", "lengths_Å": {"H191–N179": 1.01}, "stiff_vibrations_per_cm": [1473, 3488], "bonded_neighbours_Å": {"N179": "H191 1.01, C178 1.45, C180 1.45", "H191": "N179 1.01"}, "bader_charges_e": {"N179": -1.14, "H191": 0.39}, "homo_lumo_gap_eV": {"r²SCAN+rVV10": 5.13, "HSE06-D3(BJ)": 5.61}}]}, "structures": {"about": "Positions in Å of the reacting groups and the atoms that hold them, with the vacuum along +z. The slab is periodic in its plane, so two bonded atoms may be printed a cell apart. The minima and saddles are r²SCAN+rVV10's.", "the path's start": "N134 1.90 9.00 14.56; Ta159 1.97 9.29 16.55; N161 0.36 8.29 17.36; N170 0.81 11.03 16.92; C178 2.91 6.67 18.05; N179 3.05 7.56 16.92; C180 4.41 7.50 16.43; H181 1.91 6.74 18.49; H182 3.08 5.62 17.77; H183 3.65 6.89 18.85; H184 4.78 6.47 16.42; H185 4.49 7.89 15.42; H186 5.10 8.10 17.06; N187 3.63 10.42 16.63; N190 2.49 9.56 18.93; H191 3.47 9.33 19.07; H192 2.34 10.52 19.24; H193 1.95 8.95 19.54", "the saddle": "N134 1.89 9.03 14.60; Ta159 1.93 9.43 16.59; N161 0.35 8.37 17.35; N170 0.83 11.12 16.95; C178 2.72 6.25 17.12; N179 3.24 7.58 16.90; C180 4.52 7.56 16.21; H181 1.94 6.28 17.89; H182 2.28 5.80 16.22; H183 3.51 5.57 17.48; H184 5.16 6.75 16.57; H185 4.42 7.43 15.12; H186 5.03 8.51 16.38; N187 3.61 10.49 16.67; N190 2.68 9.13 18.74; H191 3.23 8.23 18.06; H192 3.27 9.83 19.17; H193 2.06 8.77 19.46", "the path's end": "N134 1.86 9.05 14.65; Ta159 1.78 9.52 16.68; N161 0.22 8.32 17.29; N170 0.60 11.16 16.85; C178 2.79 6.22 17.07; N179 3.29 7.58 16.87; C180 4.50 7.63 16.05; H181 2.02 6.23 17.84; H182 2.35 5.85 16.14; H183 3.59 5.54 17.37; H184 5.25 6.90 16.38; H185 4.26 7.43 15.01; H186 4.91 8.64 16.13; N187 3.48 10.58 16.74; N190 2.28 9.38 18.71; H191 3.49 7.97 17.80; H192 2.91 10.03 19.18; H193 1.76 8.87 19.41"}, "run_times": ["search for the lowest product with the learned potential PET-MAD and D3(BJ), 3 runs (193 to 205 atoms): 782 to 1,076 s each on 16 vCPUs (Intel Xeon).", "first guesses at the step's saddles with the learned potential PET-MAD and D3(BJ), 3 runs (193 to 205 atoms): 897 to 1,735 s each on 16 vCPUs (AMD EPYC, Intel Xeon).", "relaxations with a learned potential, and not DFT, 4 runs (183 to 195 atoms): 41 to 82 s each on one shared H100.", "checks of the proposed structures with the learned potential PET-MAD and D3(BJ), 4 runs (193 to 205 atoms): 110 to 474 s each on 8 vCPUs (AMD EPYC, Intel Xeon).", "search for the step's paths with the learned potential PET-MAD and D3(BJ) (193 atoms): 13,359 s on 16 vCPUs (AMD EPYC).", "searches for saddles and their ends with a learned potential, and not DFT, 3 runs (193 atoms): 32 to 813 s each on one shared H100.", "single points of a molecule or a capped cluster in HSE06-D3(BJ), ωB97M-V, r²SCAN+rVV10, in a triple-zeta basis, in PySCF, 7 runs (4 to 26 atoms): 7 to 365 s each on 8 vCPUs (Intel Xeon)."]}